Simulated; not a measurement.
{"formula": "CuTe", "space_group": "Pmmn", "property": "relaxed structure and ground state", "method": {"name": "r²SCAN+D3", "program": "dft", "in_general": "The crystal is relaxed with density functional theory in a plane-wave PAW code, using r²SCAN+D3, with spin. That is r²SCAN, a meta-GGA functional, with the D3(BJ) correction for dispersion forces. DFT starts from a learned potential's guess (PET-MAD or PET-OMat) where that lies near the starting structure, and from the starting structure too where the guess goes far. A few collinear magnetic orders are tried wherever a moment survives, and the relaxation keeps the starting symmetry unless such an order lowers it. All this is at 0 K, for perfectly ordered crystals, without zero-point energy, spin–orbit coupling or a Hubbard U. D3 adds an attraction between pairs of atoms, whose strength goes by their elements and their numbers of neighbours. It is used with Becke–Johnson damping and without its three-body term. D4 has one, but its pair terms differ too, since they depend on charges and have other fitted numbers. In the binding between layers, chains or molecules, that difference outweighed the triples in about half of 38 crystals that we compared. For some elements the pairs' strength can change abruptly with the number of neighbours, which put steps of up to 75 meV per atom in the energies of their measured crystals as we scaled the cells. Such steps turned up with Cr, Mn, Fe, Co, Ni, Ge, Mo, Tc, Ru, Pd, In, Sn, W, Re, Tl and Pb, though seldom with some of them."}, "values": {"volume_Å3_per_atom": 22.38, "density_g_per_cm3": 7.09, "formation_energy_eV_per_atom": -0.048, "band_gap_eV": 0.0, "magnetic_order": "none"}, "structure": {"origin_choice": 2, "cell": {"a": 3.215, "b": 3.974, "c": 7.006}, "sites": [["Cu", "2a", 0.25, 0.25, 0.0366], ["Te", "2b", 0.25, 0.75, 0.2721]], "relaxed_in": "r²SCAN+D3", "starting_structure": "a measured one from the Crystallography Open Database", "before_relaxation": {"space_group": "Pmmn", "origin_choice": 2, "cell": {"a": 3.155, "b": 4.092, "c": 6.956}, "sites": [["Cu", "2a", 0.25, 0.25, 0.0473], ["Te", "2b", 0.25, 0.75, 0.2787]]}}, "measured": ["Measured at an unlisted temperature: a = 3.155 Å, b = 4.092 Å and c = 6.956 Å (Pertlik, Mineralogy and Petrology 71, 149, 2001; COD 1526237). The relaxed volume is 0.3% smaller. In the measured cell, the relaxed fractional coordinates put every atom within 0.08 Å of its measured place."], "notes_on_the_results": {"notes": ["Relaxed CuTe: space group Pmmn, 4 atoms in the primitive cell, 22.38 Å³ per atom, 7.09 g/cm³", "Neighbours: Cu has 4 Te (2 at 2.58 and 2 at 2.69 Å) and 6 Cu (4 at 2.61 and 2 at 3.21 Å). Te has 4 Cu (2 at 2.58 and 2 at 2.69 Å).", "The strongest bonds, judged by their lengths, form layers, and the shortest contact between those is Te–Te at 4.09 Å.", "Formation energy: −0.048 eV per atom, from fcc Cu (space group Fm-3m) and trigonal Te (space group P3_121).", "Magnetism: no moments. No lower state came from starting with parallel spins.", "Band gap (r²SCAN+D3): none, so it is a metal. The density of states at the Fermi level, averaged over about 0.1 eV, is 0.35 per eV per atom."]}, "run_times": {"this_calculation": ["r²SCAN+D3 single point, 4 runs (4 atoms): from 6 s to 12 s (both of those: 360 k-points, spin-polarised, light settings) on 4 vCPUs, summing to 38 s.", "r²SCAN+D3 relaxation (4 atoms, 392 k-points, 10 steps): 12 s on 4 vCPUs (AMD EPYC).", "r²SCAN+D3 relaxation (4 atoms, 2,310 k-points, 7 steps): 10 s on 16 vCPUs (AMD EPYC).", "r²SCAN+D3 single point with band energies (4 atoms, 480 k-points, bands at 380 k-points): 11 s on 4 vCPUs (AMD EPYC).", "s-dftd3, D3 dispersion energies at several volumes (4 atoms): 1 s on 4 vCPUs (AMD EPYC).", "Together these used 6.8 vCPU-minutes."]}}